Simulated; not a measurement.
{"formula": "Na3LuBr6", "space_group": "P-31c", "property": "refractive index and optical absorption", "method": {"name": "r²SCAN+rVV10 by independent particles, moved to HSE06's gap, without excitons, local fields, phonons or spin–orbit coupling", "program": "dft", "known_error": "In our tests on 54 crystals with direct gaps over 1.2 eV, it missed the refractive index measured below the gap by 3% on average, while Abbe numbers were about a quarter too high, and absorption near the edge was often only half the measured."}, "notes": ["The onsets rest on HSE06's gap, which is too narrow in such halides, and leave out excitons, which lower a real edge and so take back part of that error. In our tests on five, that gap lay from 1.5 eV under the measured edge of absorption to 0.3 above it.", "The remaining notes are on the crystal's structure and ground state.", "The gap of a halide in r²SCAN+rVV10 is typically 25 to 35% too narrow, by our tests."], "caution": "Some of these results are doubtful; see the notes after them.", "structure": {"cell": {"a": 7.223, "c": 13.21}, "sites": [["Na", "2a", 0, 0, 0.25], ["Na", "4f", "1/3", "2/3", 0.5329], ["Lu", "2c", "1/3", "2/3", 0.25], ["Br", "12i", 0.0371, 0.354, 0.1265]], "relaxed_in": "r²SCAN+rVV10", "starting_structure": "a guess, made by putting other elements into another crystal's structure, and relaxing or resizing it with learned potentials"}, "values": {"refractive_index_at_long_wavelengths": 1.76, "electronic_permittivity": 3.08, "refractive_index_at_589_nm": 1.79, "refractive_index_at_589_nm_by_polarisation": {"across c": 1.79, "along c": 1.8}, "birefringence_at_long_wavelengths": 0.011, "birefringence_at_589_nm": 0.012, "abbe_number": 32, "onset_of_direct_absorption_at_1_per_μm_eV": 5.88, "onset_above_band_gap_eV": 0.04, "onset_of_direct_absorption_at_10_per_μm_eV": 5.96, "direct_absorption_at_589_nm_per_μm": 0, "efficiency_of_an_ideal_solar_cell_0.5_μm_thick_by_direct_absorption_percent": 0.0}, "ground_state": {"method": "r²SCAN+rVV10", "program": "dft", "energy_above_hull_meV_per_atom": 7, "magnetic_order": "none"}, "notes_on_the_results": {"notes": ["Every transition is moved up by 0.55 eV, which makes the least direct gap 5.83 eV, as in HSE06. That is also its band gap.", "The transition across r²SCAN+rVV10's least direct gap, at Γ, is allowed: its Kane energy 2|p|²/m is 3.22 eV, as a mean over polarisations (0.00 across c and 9.7 along c). Another strong transition lies only 0.05 eV higher, and isn't counted.", "The polarisations' onsets lie close together: their spread, from where one reaches 1 per μm to where all do, is 0.03 eV.", "Up to 13 eV, the mean ε₂, smoothed by 0.1 eV, has peaks of 5.2 at 6.5 eV and 4.7 at 9.4 eV.", "Spin–orbit coupling, which is left out, narrows the least direct gap by 0.18 eV, and may move the onsets by as much."]}, "run_times": {"this_property": ["HSE06 single point with band energies (20 atoms, 12 k-points, bands at 4 k-points): 51 s on 16 vCPUs (Intel Xeon).", "r²SCAN+rVV10 single point with independent-particle optics (20 atoms, 48 k-points, 209 bands, k·p interpolation between the k-points): 3.2 min on 4 vCPUs (Intel Xeon).", "r²SCAN+rVV10 single point with independent-particle optics (20 atoms, 48 k-points, 1 k-point for the optics, 68 empty bands): 73 s on 4 vCPUs (Intel Xeon).", "Together these used 31 vCPU-minutes."]}}